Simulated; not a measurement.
{"film": "W", "face": "W(110)", "precursor": "W(C6H6)2", "co_reactants": ["O2"], "abbreviations": {"C6H6": "benzene, C6H6"}, "about": "A calculated cycle of thermal atomic layer deposition (ALD), in growth on one face of the film itself, so it says nothing of nucleation on another material. Its values are calculated, and use a measurement only where they say so. The precursor and the process may never have been tried, and volatility wasn't calculated. * marks an adsorbed species, (g) a gas and (s) a solid. Formulas show which atoms are joined, and no multiple bonds.", "caveat": "In rev-vdW-DF2's tests of this slab with Cl, CO and an adatom, a finer k-mesh than the energies' moved an energy of adsorption by up to 0.04 eV (2.1%), a wider cell (where the site was the same) by 0.010 eV (0.5%), and more held layers by 0.02 eV (0.8%), where the percentages are of those energies' mean size.", "series": ["Thermal ALD on W(110) with O2, in which the metal's precursor changes", "Thermal ALD on W(110) from W(C6H6)2, in which the co-reactant changes", "Thermal ALD from W(C6H6)2 and O2, in which the film or its face changes"], "conditions": "W(C6H6)2 at 10 Pa for 2 s, then O2 at 100 Pa for 10 s, each followed by 5 s in vacuum.", "method": {"slab": "The slab was cut from the crystal at rev-vdW-DF2's lattice (a = 3.172 Å), and is 6.7 Å thick, with its lowest 50% of atoms held.", "dft": "Plane-wave PAW DFT in our DFT code. Each adsorbed fragment and each step was calculated alone on a slab about 11 to 14 Å wide. Learned potentials proposed poses and paths, and rev-vdW-DF2 gave the structures and the adsorbates' harmonic vibrations. r²SCAN+rVV10, optB88-vdW and RPBE are single points on those. optB88-vdW is close kin to rev-vdW-DF2, so their agreement shows little. RPBE has no dispersion, and can leave a molecule unbound on those structures, which acts as a false barrier to its landing, so its kinetics means little for bulky precursors.", "network": "The steps were listed by rule: the loss of each ligand, the scissions of small fragments, chosen transfers of H and of ligands, and the ways to volatile products. A step outside that list may be faster. A metal complex or silane that any of our cycles doses is taken only in the pose in which it lands, even where a step makes it on the face. Some have a form that is lower by 0.2 to about 2 eV, so such a step can be far too slow. A larger ligand breaks down only by the one or two routes that a rough search with the learned potential PET-MAD found easiest, and takes H in one order. That choice matters: for one Ru precursor, adding other cycles' carbon fragments cut the growth 7 to 600 times, and the precursor's own deposition thousands of times.", "rates": "Harmonic transition-state theory, on the adsorbates' own modes less a saddle's lowest, with those under 50 cm⁻¹ raised to that, and ideal gases with their full entropy. There's no tunnelling, and equivalent paths count once. Diffusion and a molecule's landing in its adsorbed state are assumed to have no barrier. An atom joins or leaves a solid, with no barrier, as a bare adatom. On a flat face a lone one usually lies well above the solid, so the last ligand may leave more easily at a real step or island. A metal atom can also do so with one of the face's O, as at a kink, and in a further run with one halogen. Either can give etching, which may or may not be real. Where DFT's layers of a compound film's own elements, or of Al or Zn, gather into islands, atoms also pass straight between those and the solids, which can speed etching as well as growth, though a step's values are a lone adatom's. Other atoms first have to leave theirs.", "simulation": "Our own mean-field rate equations, with 15 sites a nm² and nothing fitted to measurements, ran from the clean face for up to 100 cycles. Residues can go on building up for thousands, so even a growth that isn't marked as still changing may later fall, or stop. By-products never return, one with a metal, Si or B but no C or H leaves no faster than its vapour pressure in that functional allows (where it isn't also a reactant, and the calculated solids and 100 Pa of O2 can make it up; RPBE's is often many powers of ten above the others', and can give false etching), and the face keeps its structure. In a cycle, residues stay on top and block the face, and a solid that their chemical potentials favour is only noted. The precursor was also run by itself, on the steps that all its cycles on this face share, and once more with its metal's carbides, nitrides, oxides and phosphides free to grow and one atomic layer of the film within reach. Any carbon of its own can also become graphite, with no barrier, in a third such run, and in no other. In those three its own O, and its N except on a nitride, are crowded as its other fragments are. No other solid has a surface of its own, so the model can miss the growth of an oxide that ends a real window. The cycles ended sooner only where they repeated exactly, or were very slow to integrate. Any others are marked as still changing if their deposit varied by over 5% plus 0.005 atoms a nm² in the last 30, unless they swing. A swing's mean can depend on the time steps. Bare foreign adatoms that are under 1e-20 a site name no solid, unless the face also holds islands of them, or bare carbon chains.", "crowding": "A fragment's binding weakens as in DFT's layers of it, or of one with the same two or more atoms other than H, and steeply beyond the densest, which a small cell can make too sharp for a large ligand. Any other, and NH3, is raised by the layer's spreading pressure times its van der Waals footprint, and if it's volatile by at most its binding. Any attraction in DFT's layers is left out, unless single atoms gather into islands. A gas with a calculated vapour pressure counts as volatile above 1e-4 Pa, a sharp switch that can itself start or stop the growth. Only this cycle's own layers lend their curves, so another cycle on this face may crowd the same fragment differently. A molecule that may lie on top of the layer takes almost no room, so one that evaporates slowly can pile up past a layer. A metal complex's saddle is raised as its reactants are, and any other by the mean of its two sides. There are no hydrogen bonds between unlike species, so NH3 and H2O are hindered too much. In 5678 of our rev-vdW-DF2 calculations of a fragment or a saddle in a layer of another, made after this rule was chosen, the mean rise was 0.52 eV, and 0.80 eV by this rule, whose mean error was 0.50 eV (77% of the rises' mean size). 40% of those layers were of O, CO, Cl or F, and 75% on pure metals. A full layer can jam, since a step's products need their whole size in it, which can give a false lack of growth. Growth can be very sensitive to those sizes: making one residue 7% smaller cut one cycle's a hundredfold, and giving fragments that differ only in H their own sizes, in place of one, moved some onsets by over 200 K, in several functionals alike. The model also assumes that H crowds only H, that bare metal atoms crowd only each other, that a co-reactant's own O, N, halogen, Si, B, Al or Zn species crowd only each other (but for O beside a halide or oxide precursor), and that all the rest crowd each other. In DFT's layers those groups do crowd each other. The assumption stands in for a real layer's defects and for reactions on top of it, so the groups' amounts can add up to more than a real face holds. One further run has a single group. Where a layer was calculated in two cells, and its lone fragment binds more strongly in the wider one than in the narrower, that gain is left out, as is any smaller repulsion."}, "checks_against_measurements": ["This model missed our pass mark against published processes (70% of each outcome right, and temperatures within 50 K, better than guessing their median and 75% in order). So did an earlier version, whose cases guided its changes. It ran at its own doses, on flat faces, and is fitted to no case, but wasn't built blind to any. Growth counted, self-limited or not, at any temperature that the paper tried, unless one foreign solid stayed favoured. The figures are rev-vdW-DF2's. Its new cases are too few for a pass. Of 6 processes that grew the metal, it grew it in 3, but all of those are just old cases with one more dose. In 6 that grew an oxide or a nitride, it grew no metal, but nothing else either. For 7 precursors, its temperatures of decomposition were a mean 219 K from the published ones (42% of the absolute temperature; +162 K with its sign), or 120 K (23%; +40 K) if their carbon can become graphite, against 85 K for guessing their median. Many of the published ones are only upper bounds, and one is disputed. On the old cases, which are no test of the changes, it grew the metal in 19 of the 24 that did (RPBE in 4, and rev-vdW-DF2 in 2 if every adsorbate crowds every other), and wrongly in 3 of the 11 that didn't. It was off by 78 K (16%; +58 K) in 18 lowest reported temperatures of growth, against 47 K for guessing, and by 267 K (50%; +255 K) in 8 of decomposition, or 126 K (24%; +37 K) with graphite, against 86 K. Temperatures outside 50 to 650 °C count as those ends, and without graphite 9 of the 15 precursors didn't decompose below 650 °C. Most of the processes that grew the metal burn the ligands of Ru, Rh or Ir, and none confirms the model's growth from a chloride, or of a silicide or an aluminide.", "The model also missed our pass mark on published processes for Co, Cu, Ni, Pt, W and four nitrides, with no silicide or aluminide among them. They were listed beforehand, but the model was then changed after runs on closely related cycles, and a few weren't calculated. In rev-vdW-DF2 it grew the metal in 13 of 15 that did (7 if every adsorbate crowds every other, and 4 in RPBE), though two of those were only a Cu precursor's own decomposition. The count stayed at 13 until more of nitrogen's steps were added, which made it 14, but that came after these results had been seen, so the gain is no test. It grew the metal in just 2 of 12 more that had been set aside as poorer tests. It grew a conducting nitride in 2 of 10 that did, and only from 450 °C. Of 28 that gave an oxide, another nitride or nothing, it wrongly grew the conductor in 11 (4 with that crowding), and nothing in 14. With O₂ or O₃ as the only co-reactant, all 12 processes of Co, Cu, Ni and W really gave oxides, but it gave the metal in 7. It was off by a mean 122 K (23% of the absolute temperature; +89 K with its sign) in 11 lowest reported temperatures of growth, most of all on the nitrides, against 79 K for guessing their median. In 11 temperatures of decomposition, many only bounds and none on Cu or Ni, it was off by 264 K (51%; +264 K), or 135 K (26%; +84 K) with graphite, against 66 K. Those figures count as 650 °C the 2 that didn't grow below that, and the 7 that didn't decompose (1 with graphite).", "Against the tabulated enthalpies of 26 whole reactions of 12 precursors (halides, carbonyls and RuO₄), for each molecule of precursor, the mean absolute error was 1.57 eV (47% of the mean size) in rev-vdW-DF2, 1.59 (47%) in r²SCAN+rVV10, 1.94 (57%) in optB88-vdW and 1.76 (52%) in RPBE. Every one was too far uphill in every method, so the methods' spread doesn't show this error. VASP repeated three of them in all but RPBE, and was a further 0.05 to 0.36 eV uphill (2% to 13% of the error). In rev-vdW-DF2, 93 differences between them of over 0.3 eV (5.1 on average) were 15% off, and 95% had the right sign. So rev-vdW-DF2 missed our pass mark (0.5 eV and 15%). For 3 that burn two precursors' ligands, the mean absolute error was 5.53 eV (8.9% of the mean size) in rev-vdW-DF2, 4.46 (7.1%) in r²SCAN+rVV10, 5.67 (9.1%) in optB88-vdW and 4.88 (7.8%) in RPBE. So rev-vdW-DF2 missed our pass mark (the same).", "Against 15 barriers of small molecules on Ru, Rh, Ir and NiAl, derived from measurements (three are those of functionals that match molecular beams, one of them RPBE), the mean absolute error was 0.41 eV (46% of the mean size) in rev-vdW-DF2, 0.50 (55%) in r²SCAN+rVV10, 0.35 (39%) in optB88-vdW and 0.16 (18%) in RPBE. On average rev-vdW-DF2 put the 7 from the gas 0.56 eV (77%) too low, the 5 splittings on the surface 0.29 eV (31%) too low and the 3 recombinations 0.28 eV (22%) too high. In rev-vdW-DF2, 29 differences between them of over 0.2 eV (0.87 on average) were 58% off, and 86% had the right sign. So rev-vdW-DF2 missed our pass mark (0.2 eV and 25%, with differences under 50% off and 85% right in sign). RPBE met it. Trends between faces are barely tested. No measured case had a halogen, a precursor or a large ligand, or was on Mo or a silicide.", "Against 9 binding energies of H, O and small molecules on Ru, Rh and Ir, derived from measurements, the mean absolute error was 0.33 eV (29% of the mean size) in rev-vdW-DF2, 0.49 (43%) in r²SCAN+rVV10, 0.33 (29%) in optB88-vdW and 0.29 (25%) in RPBE. In rev-vdW-DF2, all of them were too strong. RPBE's error is mostly that of NH₃ and two alkanes, which it binds too weakly or not at all. In rev-vdW-DF2, 7 differences between them of over 0.2 eV (0.61 on average) were 25% off, and 100% had the right sign. So rev-vdW-DF2 missed our pass mark (0.2 eV and 25%, with differences under 50% off and 85% right in sign). Trends between faces are barely tested. No measured case had a halogen, a precursor or a large ligand, or was on Mo or a compound."], "this_network": {"fragments": 73, "steps": {"with a saddle": 125, "with an estimated top": 4}, "layers": 11}, "how_steps_are_given": "Each functional's list is the reaction energy and the barrier (electronic, in eV), and log10 of the rate constant per second at 200, 300 and 400 °C. All are for the bare face, and count from reactants that lie apart, so crowding changes them. A rate is the constant times each reactant's coverage, and a landing's is for one site at its dose's pressure. The bonds and the prefactor are rev-vdW-DF2's, and the prefactor goes with the electronic barrier at 300 °C. The lists of fastest steps rank only scissions, chosen transfers and desorption, and not additions or most other reverse steps, which may be faster.", "cycle": {"simulation": "rev-vdW-DF2's at 400 °C", "outcome": "self-limited growth", "its last cycle's balance for each W atom, to two figures, without traces but with side reactions, which an endless supply of gas can make huge": "W(C6H6)2(g) + 6 O2(g) → W(s) + 0.97 C6H6(g) + 5.8 CO2(g) + 0.38 CO(g) + 3.1 H2(g)", "route": "One closed route along that cycle's net flows, for one unit of W. Others run beside it, so its net reaction needn't be the balance.", "net": {"reaction": "W(C6H6)2(g) + 6 O2(g) → W(s) + C6H6(g) + 6 CO2(g) + 3 H2(g)", "electronic energy, and free energy at 200, 300 and 400 °C with each gas at 1 bar, in eV": {"rev-vdW-DF2": [-26.06, -28.09, -28.45, -28.82], "r²SCAN+rVV10": [-25.71, -27.74, -28.1, -28.47], "optB88-vdW": [-26.27, -28.31, -28.66, -29.03], "RPBE": [-26.09, -28.13, -28.48, -28.85]}, "agreement": "The functionals agree on the sign at 300 °C, where they differ by up to 0.56 eV, or 2% of its mean size.", "by_other_methods": {"about": "Enthalpy at 298 K, partly from measurement. The gases and the solid's free atoms are in each method, in Gaussians, with rev-vdW-DF2's vibrations. The atoms condense by their elements' measured enthalpies of sublimation (CRC Handbook, 2000), and a compound forms from its elements in rev-vdW-DF2. It has no spin–orbit coupling, whose lowering of a heavy atom would put deposition further downhill. No rate or simulation uses it. Against the tabulated enthalpies of 12 reductions of gaseous halides and oxides by H₂, the mean absolute error was 0.46 eV (20% of the mean size) in ωB97M-V, 0.55 (23%) in ωB97M(2) and 0.35 (15%) in CCSD(T). So ωB97M-V missed our pass mark (0.5 eV and 15%). On the 26 reactions by which the slabs' methods were checked, the mean absolute error was 0.72 eV (21% of the mean size) in ωB97M-V, 0.85 (25%) in ωB97M(2) and 0.32 (9.4%) in CCSD(T). On the 3 that burn ligands, the mean absolute error was 1.68 eV (2.7% of the mean size) in ωB97M-V, 1.68 (2.7%) in ωB97M(2) and 0.32 (2.1%) in CCSD(T) (on the 1 that gave a value). No scored case had Rh or Ir.", "enthalpy_at_25_°C_eV": {"CCSD(T)": -27.38, "ωB97M-V": -27.51, "ωB97M(2)": -26.59}}}, "doses": [{"dose": "W(C6H6)2", "sum": "W(C6H6)2(g) → W(s) + C6H6(g) + 3 H2(g) + 3 C2*", "steps": [{"step": "W(C6H6)2(g) → W(C6H6)2*", "rev-vdW-DF2": [-1.89, 0.0, 3.6, 3.6, 3.6], "r²SCAN+rVV10": [-2.2, 0.0, 3.6, 3.6, 3.6], "optB88-vdW": [-1.69, 0.0, 3.6, 3.6, 3.6], "RPBE": [-0.03, 0.0, 1.2, 1.1, 1.2]}, {"step": "W(C6H6)2* → W(cyclo[CCHCHCHCHCH])(C6H6)* + H*", "rev-vdW-DF2": [-4.67, 0.62, 7.3, 8.2, 8.9], "r²SCAN+rVV10": [-5.17, 0.58, 7.7, 8.6, 9.2], "optB88-vdW": [-4.54, 0.68, 6.7, 7.7, 8.4], "RPBE": [-3.76, 0.66, 7.0, 7.9, 8.6], "bonds_at_the_saddle": "C–H 1.58 Å", "log10_prefactor": 13.7}, {"step": "W(cyclo[CCHCHCHCHCH])(C6H6)* → W(C6H6)* + cyclo[CCHCHCHCHCH]*", "rev-vdW-DF2": [0.29, 0.99, 2.4, 4.4, 5.8], "r²SCAN+rVV10": [0.24, 1.16, 0.7, 3.0, 4.6], "optB88-vdW": [0.33, 0.84, 4.1, 5.8, 7.0], "RPBE": [0.33, 0.49, 7.8, 8.9, 9.6], "bonds_at_the_saddle": "W–C 3.14 Å", "log10_prefactor": 13.2}, {"step": "W(C6H6)* → W* + C6H6*", "rev-vdW-DF2": [-0.04, 0.43, 8.0, 8.9, 9.5], "r²SCAN+rVV10": [-0.08, 0.52, 6.9, 8.0, 8.8], "optB88-vdW": [-0.1, 0.33, 9.0, 9.7, 10.2], "RPBE": [-0.19, 0.36, 8.7, 9.5, 10.0], "bonds_at_the_saddle": "W–C 3.37 Å", "log10_prefactor": 12.6}, {"step": "C6H6* → C6H6(g)", "rev-vdW-DF2": [2.53, 2.53, -10.4, -5.7, -2.4], "r²SCAN+rVV10": [2.95, 2.95, -14.9, -9.3, -5.5], "optB88-vdW": [2.29, 2.29, -7.8, -3.5, -0.6], "RPBE": [0.97, 0.97, 6.2, 8.0, 9.3], "log10_prefactor": 16.6}, {"step": "cyclo[CCHCHCHCHCH]* → CHCHCHCHCCH*", "rev-vdW-DF2": [-1.36, 0.68, 6.4, 7.5, 8.3], "r²SCAN+rVV10": [-1.63, 0.62, 7.0, 8.0, 8.8], "optB88-vdW": [-1.19, 0.76, 5.5, 6.8, 7.7], "RPBE": [-1.3, 0.73, 5.8, 7.0, 7.9], "bonds_at_the_saddle": "C–C 1.99 Å", "log10_prefactor": 13.5}, {"step": "CHCHCHCHCCH* → CHCCHCHCCH* + H*", "rev-vdW-DF2": [-1.1, 0.47, 8.9, 9.7, 10.2], "r²SCAN+rVV10": [-1.24, 0.48, 8.9, 9.7, 10.2], "optB88-vdW": [-1.13, 0.5, 8.7, 9.5, 10.0], "RPBE": [-1.23, 0.54, 8.2, 9.1, 9.8], "bonds_at_the_saddle": "C–H 1.46 Å", "log10_prefactor": 13.9}, {"step": "CHCCHCHCCH* → CHCCHCHC* + CH*", "rev-vdW-DF2": [-0.09, 1.0, 3.0, 4.8, 6.1], "r²SCAN+rVV10": [-0.24, 0.99, 3.1, 4.9, 6.2], "optB88-vdW": [-0.05, 1.05, 2.4, 4.3, 5.7], "RPBE": [-0.01, 1.13, 1.5, 3.6, 5.0], "bonds_at_the_saddle": "C–C 2.05 Å", "log10_prefactor": 13.6}, {"step": "CHCCHCHC* → CCHCHC* + CH*", "rev-vdW-DF2": [-0.34, 0.93, 4.2, 5.8, 7.0], "r²SCAN+rVV10": [-0.53, 0.94, 4.1, 5.8, 6.9], "optB88-vdW": [-0.33, 0.95, 4.0, 5.7, 6.9], "RPBE": [-0.42, 0.95, 4.0, 5.7, 6.9], "bonds_at_the_saddle": "C–C 2.03 Å", "log10_prefactor": 14.0}, {"step": "CCHCHC* → CCHCC* + H*", "rev-vdW-DF2": [-0.03, 0.98, 3.6, 5.2, 6.4], "r²SCAN+rVV10": [-0.11, 1.03, 3.1, 4.8, 6.0], "optB88-vdW": [0.05, 1.07, 2.7, 4.5, 5.7], "RPBE": [0.05, 1.08, 2.6, 4.4, 5.6], "bonds_at_the_saddle": "C–H 1.41 Å", "log10_prefactor": 13.9}, {"step": "CCHCC* → CHC* + C2*", "rev-vdW-DF2": [-1.31, 0.26, 10.4, 10.8, 11.1], "r²SCAN+rVV10": [-1.62, 0.16, 11.5, 11.7, 11.9], "optB88-vdW": [-1.29, 0.31, 9.8, 10.4, 10.7], "RPBE": [-1.33, 0.33, 9.7, 10.2, 10.6], "bonds_at_the_saddle": "C–C 1.80 Å", "log10_prefactor": 13.1}, {"step": "CHC* → C2* + H*", "rev-vdW-DF2": [-0.15, 1.0, 3.8, 5.5, 6.7], "r²SCAN+rVV10": [-0.28, 1.04, 3.5, 5.2, 6.4], "optB88-vdW": [-0.13, 1.04, 3.5, 5.2, 6.4], "RPBE": [-0.12, 1.08, 3.0, 4.9, 6.1], "bonds_at_the_saddle": "C–H 1.61 Å", "log10_prefactor": 14.3}, {"step": "CH* → C* + H*", "times": "2", "rev-vdW-DF2": [0.11, 1.28, 0.6, 2.8, 4.4], "r²SCAN+rVV10": [0.01, 1.27, 0.7, 2.9, 4.4], "optB88-vdW": [0.17, 1.33, 0.1, 2.3, 4.0], "RPBE": [0.25, 1.32, 0.2, 2.5, 4.1], "bonds_at_the_saddle": "C–H 1.58 Å", "log10_prefactor": 14.1}, {"step": "2 C* → C2*", "rev-vdW-DF2": [-0.17, 1.71, -4.8, -1.7, 0.5], "r²SCAN+rVV10": [-0.07, 1.87, -6.5, -3.1, -0.7], "optB88-vdW": [-0.24, 1.65, -4.1, -1.1, 1.0], "RPBE": [-0.37, 1.5, -2.5, 0.2, 2.2], "bonds_at_the_saddle": "C–C 2.04 Å", "log10_prefactor": 13.4}, {"step": "2 H* → H2*", "times": "3", "rev-vdW-DF2": [1.03, 1.07, 2.5, 4.6, 6.0], "r²SCAN+rVV10": [1.21, 1.23, 0.6, 3.0, 4.8], "optB88-vdW": [1.0, 1.05, 2.8, 4.7, 6.1], "RPBE": [1.01, 1.06, 2.7, 4.7, 6.1], "bonds_at_the_saddle": "H–H 1.05 Å", "log10_prefactor": 14.0}, {"step": "H2* → H2(g)", "times": "3", "rev-vdW-DF2": [0.43, 0.43, 10.3, 11.0, 11.5], "r²SCAN+rVV10": [0.58, 0.58, 8.8, 9.7, 10.4], "optB88-vdW": [0.37, 0.37, 11.0, 11.5, 11.9], "RPBE": [0.25, 0.25, 12.2, 12.6, 12.8], "log10_prefactor": 14.8}, {"step": "W* → W(s)", "reaction_energy_eV": {"rev-vdW-DF2": -1.3, "r²SCAN+rVV10": -1.36, "optB88-vdW": -1.22, "RPBE": -1.2}}]}, {"dose": "O2", "sum": "6 O2(g) + 3 C2* → 6 CO2(g)", "steps": [{"step": "O2(g) → O2*", "times": "6", "rev-vdW-DF2": [-1.62, 0.0, 5.2, 5.1, 5.1], "r²SCAN+rVV10": [-1.41, 0.0, 5.2, 5.1, 5.1], "optB88-vdW": [-1.65, 0.0, 5.2, 5.1, 5.1], "RPBE": [-1.17, 0.0, 5.2, 5.1, 5.1]}, {"step": "O2* → 2 O*, with no saddle by assumption", "times": "6", "note": "Many starts of O2* fell apart as they relaxed on the learned potential PET-MAD, so the simulation lets it split and rejoin with no saddle, beside any path that has one. DFT didn't test that.", "reaction_energy_eV": {"rev-vdW-DF2": -6.97, "r²SCAN+rVV10": -7.58, "optB88-vdW": -6.98, "RPBE": -6.43}}, {"step": "C2* + O* → CCO*", "times": "3", "rev-vdW-DF2": [2.29, 2.89, -17.4, -12.1, -8.3], "r²SCAN+rVV10": [2.57, 3.2, -20.7, -14.8, -10.6], "optB88-vdW": [2.31, 2.9, -17.4, -12.1, -8.3], "RPBE": [2.12, 2.87, -17.2, -11.9, -8.1], "bonds_at_the_saddle": "C–O 1.58 Å", "log10_prefactor": 13.4}, {"step": "CCO* → CO* + C*", "times": "3", "rev-vdW-DF2": [-0.27, 0.83, 4.9, 6.5, 7.6], "r²SCAN+rVV10": [-0.43, 0.89, 4.3, 6.0, 7.1], "optB88-vdW": [-0.26, 0.77, 5.6, 7.0, 8.0], "RPBE": [-0.22, 0.62, 7.2, 8.3, 9.2], "bonds_at_the_saddle": "C–C 1.76 Å", "log10_prefactor": 13.8}, {"step": "C* + O* → CO*", "times": "3", "rev-vdW-DF2": [1.85, 2.49, -13.0, -8.4, -5.2], "r²SCAN+rVV10": [2.06, 2.76, -15.9, -10.8, -7.2], "optB88-vdW": [1.81, 2.45, -12.6, -8.0, -4.9], "RPBE": [1.53, 2.36, -11.6, -7.2, -4.2], "bonds_at_the_saddle": "C–O 1.88 Å", "log10_prefactor": 13.5}, {"step": "CO* + O* → CO2*", "times": "6", "rev-vdW-DF2": [1.52, 1.69, -5.3, -2.2, 0.0], "r²SCAN+rVV10": [1.7, 1.89, -7.4, -3.9, -1.4], "optB88-vdW": [1.53, 1.68, -5.2, -2.1, 0.1], "RPBE": [1.56, 1.71, -5.5, -2.4, -0.1], "bonds_at_the_saddle": "C–O 1.69 Å", "log10_prefactor": 12.7}, {"step": "CO2* → CO2(g)", "times": "6", "rev-vdW-DF2": [1.63, 1.63, -0.7, 2.3, 4.4], "r²SCAN+rVV10": [1.89, 1.89, -3.5, 0.0, 2.4], "optB88-vdW": [1.58, 1.58, -0.2, 2.7, 4.7], "RPBE": [0.7, 0.7, 9.2, 10.4, 11.3], "log10_prefactor": 16.6}]}]}, "competing_reactions": {"fastest_steps_of_each_reactant_and_ligand": {"W(C6H6)2*": [{"step": "W(C6H6)2* → W(cyclo[CCHCHCHCHCH])(C6H6)* + H*", "values": "as above"}, {"step": "W(C6H6)2* → W(C6H6)* + C6H6*", "note": "Its top isn't a converged saddle, but is held where a learned potential's was.", "rev-vdW-DF2": [-4.34, 2.4, 4.0, 5.1], "r²SCAN+rVV10": [-4.84, 0.85, 3.0, 4.5, 5.5], "optB88-vdW": [-4.17, 0.89, 2.6, 4.1, 5.2], "RPBE": [-3.4, 0.77, 3.9, 5.2, 6.2], "log10_prefactor": 12.0}, {"step": "W(C6H6)2* + O* → W(cyclo[CCHCHCHCHCH])(C6H6)* + OH*", "rev-vdW-DF2": [-3.38, 1.33, -0.5, 1.7, 3.3], "r²SCAN+rVV10": [-3.76, 1.44, -1.7, 0.7, 2.5], "optB88-vdW": [-3.27, 1.35, -0.8, 1.5, 3.1], "RPBE": [-2.47, 1.38, -1.1, 1.3, 2.9], "bonds_at_the_saddle": "C–H 1.45 Å, H–O 1.18 Å", "log10_prefactor": 13.4}, {"step": "W(C6H6)2* → W(C6H6)2(g)", "rev-vdW-DF2": [1.89, 1.89, -4.3, -0.8, 1.7], "r²SCAN+rVV10": [2.2, 2.2, -7.7, -3.6, -0.7], "optB88-vdW": [1.69, 1.69, -2.2, 1.0, 3.2], "RPBE": [0.03, 0.03, 13.0, 13.1, 13.1], "log10_prefactor": 15.8}], "O2*": [{"step": "O2* → 2 O*, with no saddle by assumption", "values": "as above"}, {"step": "O2* → 2 O*", "rev-vdW-DF2": [-6.97, 0.11, 11.4, 11.6, 11.7], "r²SCAN+rVV10": [-7.58, 0.09, 11.6, 11.8, 11.9], "optB88-vdW": [-6.98, 0.1, 11.5, 11.6, 11.8], "RPBE": [-6.43, 0.18, 10.6, 10.9, 11.2], "bonds_at_the_saddle": "O–O 1.30 Å", "log10_prefactor": 12.5}, {"step": "O2* → O2(g)", "rev-vdW-DF2": [1.62, 1.62, -0.9, 2.0, 4.0], "r²SCAN+rVV10": [1.41, 1.41, 1.3, 3.8, 5.5], "optB88-vdW": [1.65, 1.65, -1.2, 1.7, 3.7], "RPBE": [1.17, 1.17, 3.9, 5.9, 7.3], "log10_prefactor": 16.2}], "C6H6*": [{"step": "C6H6* → cyclo[CCHCHCHCHCH]* + H*", "rev-vdW-DF2": [-0.04, 0.84, 5.8, 7.1, 8.1], "r²SCAN+rVV10": [-0.09, 5.1, 6.5, 7.6], "optB88-vdW": [-0.04, 0.87, 5.5, 6.9, 7.9], "RPBE": [-0.03, 0.89, 5.3, 6.7, 7.7], "bonds_at_the_saddle": "C–H 1.68 Å", "log10_prefactor": 14.5}, {"step": "C6H6* → CHCHCHCHCHCH*", "rev-vdW-DF2": [-0.45, 0.97, 3.1, 4.8, 6.0], "r²SCAN+rVV10": [-0.64, 0.99, 2.8, 4.6, 5.8], "optB88-vdW": [-0.32, 1.0, 2.7, 4.5, 5.7], "RPBE": [-0.34, 1.0, 2.7, 4.4, 5.7], "bonds_at_the_saddle": "C–C 1.96 Å", "log10_prefactor": 13.3}, {"step": "C6H6* + O* → cyclo[CCHCHCHCHCH]* + OH*", "rev-vdW-DF2": [1.24, 1.49, -2.0, 0.6, 2.4], "r²SCAN+rVV10": [1.31, 1.59, -3.1, -0.3, 1.7], "optB88-vdW": [1.23, 1.54, -2.5, 0.2, 2.0], "RPBE": [1.26, 1.58, -3.0, -0.2, 1.7], "bonds_at_the_saddle": "C–H 1.58 Å, H–O 1.16 Å", "log10_prefactor": 13.7}, {"step": "C6H6* → C6H6(g)", "values": "as above"}]}, "the_precursor_alone": {"about": "One dose and purge of the precursor on the clean face at 400 °C, in rev-vdW-DF2's simulation.", "gases_given_off_less_taken_up_per_nm2": {"H2(g)": 7.0, "W(C6H6)2(g)": -1.5, "C6H6(g)": 0.73}, "left_on_each_nm2": {"C2*": 7.0}, "one_of_its_routes": "W(C6H6)2(g) → W(s) + C6H6(g) + 3 H2(g) + 3 C2*", "steps": [{"step": "W(C6H6)2(g) → W(C6H6)2*", "values": "as above"}, {"step": "W(C6H6)2* → W(cyclo[CCHCHCHCHCH])(C6H6)* + H*", "values": "as above"}, {"step": "W(cyclo[CCHCHCHCHCH])(C6H6)* → W(C6H6)* + cyclo[CCHCHCHCHCH]*", "values": "as above"}, {"step": "W(C6H6)* → W* + C6H6*", "values": "as above"}, {"step": "C6H6* → C6H6(g)", "values": "as above"}, {"step": "cyclo[CCHCHCHCHCH]* → CHCHCHCHCCH*", "values": "as above"}, {"step": "CHCHCHCHCCH* → CHCCHCHCCH* + H*", "values": "as above"}, {"step": "CHCCHCHCCH* → CHCCHCHC* + CH*", "values": "as above"}, {"step": "CHCCHCHC* → CCHCHC* + CH*", "values": "as above"}, {"step": "CCHCHC* → CCHCC* + H*", "values": "as above"}, {"step": "CCHCC* → CHC* + C2*", "values": "as above"}, {"step": "CHC* → C2* + H*", "values": "as above"}, {"step": "CH* → C* + H*", "times": "2", "values": "as above"}, {"step": "2 C* → C2*", "values": "as above"}, {"step": "2 H* → H2*", "times": "3", "values": "as above"}, {"step": "H2* → H2(g)", "times": "3", "values": "as above"}, {"step": "W* → W(s)", "values": "as above"}]}, "by_thermodynamics": {"about": "Each reactant's most favourable overall reaction by itself or with the film, whatever its rate, among the calculated solids and this network's gases, by rev-vdW-DF2's free energy at 300 °C.", "W(C6H6)2": {"reaction": "11 W(s) + W(C6H6)2(g) → 12 WC(s) + 6 H2(g)", "electronic energy, and free energy at 200, 300 and 400 °C with each gas at 1 bar, in eV": {"rev-vdW-DF2": [-8.59, -12.39, -12.88, -13.36], "r²SCAN+rVV10": [-8.09, -11.89, -12.38, -12.86], "optB88-vdW": [-8.11, -11.91, -12.4, -12.88], "RPBE": [-4.4, -8.21, -8.69, -9.18]}, "agreement": "The functionals agree on the sign at 300 °C, where they differ by up to 4.19 eV, or 36% of its mean size."}, "O2": {"reaction": "0.7234 W(s) + O2(g) → 0.04255 W17O47(s)", "electronic energy, and free energy at 200, 300 and 400 °C with each gas at 1 bar, in eV": {"rev-vdW-DF2": [-6.19, -5.28, -5.1, -4.92], "r²SCAN+rVV10": [-6.32, -5.42, -5.24, -5.06], "optB88-vdW": [-6.47, -5.56, -5.38, -5.2], "RPBE": [-5.42, -4.51, -4.33, -4.15]}, "agreement": "The functionals agree on the sign at 300 °C, where they differ by up to 1.05 eV, or 21% of its mean size."}}, "decomposition_in_the_gas": {"method": "Single points in Gaussian bases in our DFT code, on PBE0-D3(BJ) structures, for the single steps that a search with the learned potential OrbMol-v2 found likeliest. Saddles have transition-state theory's rates, and bonds that break without one a ceiling, from rejoining at every collision. The rates are for 10 Pa of the vapour in 100 Pa of N2, and are forward ones alone, so less is lost where the products rejoin. Surfaces, chains and routes of several steps aren't counted, and can be far faster. Against 5 measured rates of silanes' and aluminium alkyls' eliminations at high pressure, the rates were off by a mean factor of 18.1 in ωB97M-V, 19.8 in PBE0-D3(BJ) and 86.0 in r²SCAN-D4. As free-energy barriers, in ωB97M-V, 8 differences between them of over 0.2 eV (0.68 on average) were 29% off, and 100% had the right sign. So ωB97M-V missed our pass mark (tenfold, with differences under 50% off and 85% right in sign). No transition metal's rate was checked, nor the slowing at low pressure. These rates aren't in the simulation.", "W(C6H6)2": {"fastest_at_400_°C": "W(C6H6)2 → W(C6H6) + C6H6", "log10 of a ceiling on the calculated channels' forward rate per second at 200, 300 and 400 °C": {"ωB97M-V": [-22.9, -15.5, -10.2], "PBE0-D3(BJ)": [-22.8, -15.4, -10.2], "r²SCAN-D4": [-22.5, -15.1, -10.0], "ωB97M(2)": [-27.0, -18.9, -13.1]}}, "O2": {"fastest_at_400_°C": "O2 → 2 O", "log10 of a ceiling on the calculated channels' forward rate per second at 200, 300 and 400 °C": {"ωB97M-V": [-48.3, -38.7, -32.0], "PBE0-D3(BJ)": [-49.1, -39.4, -32.5], "r²SCAN-D4": [-51.4, -41.2, -34.1], "ωB97M(2)": [-47.9, -38.4, -31.7], "CCSD(T)": [-45.8, -36.6, -30.2]}}}}, "simulated_growth": {"about": "Simulated every 25 °C. Growth is the metal's atoms a nm² in the last cycle, and counts from 0.15. It's unlimited, as in chemical vapour deposition, if it's over 30 or if a dose of the precursor by itself still deposits over a quarter as much after 200 to 1,900 s of it, on the shared steps, which lack any traps or routes that this cycle's add. That deposit may then still be changing, by tenfold or more. What one reactant deposits otherwise is named at about that share, and etching is a net loss of the metal. Such rates assume an endless supply of gas. Self-limited growth needn't be saturated, since the cycle may clear the residues that stop a reactant by itself. A window is where growth is self-limited, the metal's share of the deposit is within 9 at.% of the film's, the precursor doesn't go on depositing with its residues, and no foreign solid is named. One is named only if it's favoured at the end of every dose (in unlimited growth, of the precursor's), among the elements and the incomplete set of compounds, nearly all binary, that were calculated. The face also has to hold over one atom a nm² of each of its foreign elements, even if only in whole ligands, so a solid may be favoured within a window too. Of several, the one that gains most for each of its atoms is named, though another may be more stable. All four functionals put every checked deposition from a halide, a carbonyl or RuO4 too far uphill, by about half of its enthalpy's mean size, so a lack of growth, or etching, may be false even where they agree.", "doubt": "With O2 or O3 alone, all 12 checked published processes of Co, Cu, Ni and W gave oxides, which can't grow in these cycles, so the growth of metallic W is probably false. The precursor's carbon has no sink in the model's main runs, so any that stays shuts the face, and limits the growth by assumption. A lack of deposition by the precursor alone, or a window's upper end, is therefore no sign that it's stable. In the other limit, if its carbon can also become graphite with no barrier, which may be too easy, the precursor alone first goes on depositing at 200 °C in rev-vdW-DF2. Only bare C atoms and chains become graphite, so any other fragments can jam the face, and delay that by over 100 K. Near or below the simulated amounts of O*, DFT's layers rebuild the face or react, so their saturation is unsure, and a real face may go on reacting. Whether rev-vdW-DF2 has a window rests on which adsorbates are assumed to crowd each other.", "rev-vdW-DF2": {"outcomes": {"50 to 350 °C": "no growth of W, with solid W17O47 favoured", "375 °C": "self-limited growth, with solid W17O47 favoured", "400 to 650 °C": "self-limited growth"}, "°C": [100, 150, 200, 250, 300, 350, 400], "W in a cycle": [0, 0, 0, 0, 0, 0, 2.8], "W from the precursor alone, with no sink for its carbon": [0, 0, 0, 0, 0, 0, 0], "W from the precursor alone, if its residues can form solids, and its carbon graphite, with no barrier": [0, 0, 3.9, 260, 720, 500, 290], "C left in broken ligands by its first dose": [8.3, 8.3, 8.3, 15, 14, 14, 14], "at_350_°C_where_the_cycles_give_no_growth": {"left_on_each_nm2": {"O*": 19, "WO(C6H6)*": 1.9}}}, "r²SCAN+rVV10": {"outcomes": {"50 to 75 °C": "no growth of W, with solid W17O47 favoured", "100 °C": "no growth of W, with solid WO3 favoured", "125 °C": "no growth of W, with solid W17O47 favoured", "150 °C": "no growth of W, with solid WO3 favoured", "175 to 400 °C": "no growth of W, with solid W17O47 favoured", "425 to 450 °C": "self-limited growth, with solid W17O47 favoured", "475 °C": "self-limited growth, with solid WO2 favoured", "500 to 650 °C": "self-limited growth"}, "°C": [100, 150, 200, 250, 300, 350, 400], "W in a cycle": [0, 0, 0, 0, 0, 0, 0], "W from the precursor alone, with no sink for its carbon": [0, 0, 0, 0.021, 0, 0, 0], "W from the precursor alone, if its residues can form solids, and its carbon graphite, with no barrier": [0, 0, 0.024, 1.6, 90, 140, 100], "C left in broken ligands by its first dose": [8.3, 8.3, 8.3, 12, 13, 14, 14], "at_400_°C_where_the_cycles_give_no_growth": {"left_on_each_nm2": {"O*": 19, "WO(C6H6)*": 1.9}}}, "optB88-vdW": {"outcomes": {"50 to 325 °C": "no growth of W, with solid W17O47 favoured", "350 °C": "self-limited growth, with solid W17O47 favoured", "375 to 650 °C": "self-limited growth"}, "°C": [100, 150, 200, 250, 300, 350, 400], "W in a cycle": [0, 0, 0, 0, 0, 1.8, 2.7], "W from the precursor alone, with no sink for its carbon": [0, 0, 0, 0, 0, 0, 0], "W from the precursor alone, if its residues can form solids, and its carbon graphite, with no barrier": [0, 1.4, 15, 140, 180, 120, 79], "C left in broken ligands by its first dose": [8.3, 14, 14, 14, 13, 13, 13], "at_325_°C_where_the_cycles_give_no_growth": {"left_on_each_nm2": {"O*": 19, "WO(C6H6)*": 1.9}}}, "RPBE": {"outcomes": {"50 to 200 °C": "no growth of W, with solid WO3 favoured", "225 to 400 °C": "no growth of W, with solid W17O47 favoured", "425 to 625 °C": "no growth of W", "650 °C": "self-limited growth"}, "°C": [100, 150, 200, 250, 300, 350, 400], "W in a cycle": [0, 0, 0, 0, 0, 0, 0.013], "W from the precursor alone, with no sink for its carbon": [0, 0, 0, 0, 0, 0, 0.0057], "W from the precursor alone, if its residues can form solids, and its carbon graphite, with no barrier": [0, 0, 0, 0, 0, 0, 0.0057], "C left in broken ligands by its first dose": [0, 0, 0, 0.0078, 0.019, 0.04, 0.078], "at_400_°C_where_the_cycles_give_no_growth": {"left_on_each_nm2": {"O*": 14}, "most_limiting_step": "W(C6H6)2* → W(cyclo[CCHCHCHCHCH])(C6H6)* + H*, in the dose and purge of W(C6H6)2. Its barrier on the bare face is 0.66 eV. Made ten times faster both ways, it raises the growth a few cycles later from 0.013 to 0.12, the most of 23 tried that pile up no residue. Over the last 20 of 200 more cycles the mean growth is 0.12 with that haste, and 0.013 without."}}, "rev-vdW-DF2, if every adsorbate crowds every other": {"50 to 75 °C": "no growth of W, with solid W17O47 favoured", "100 to 125 °C": "no growth of W", "150 to 275 °C": "no growth of W, with solid C favoured", "300 to 650 °C": "no growth of W, with solid W17O47 favoured"}}, "one_simulated_cycle": {"about": "Cycle 3 of rev-vdW-DF2's simulation at 400 °C, on each nm². Only the largest amounts are given.", "doses": [{"dose": "W(C6H6)2", "gases_given_off_less_taken_up": {"H2(g)": 8.6, "W(C6H6)2(g)": -2.8, "C6H6(g)": 2.7, "CO2(g)": 2.1, "CO(g)": 1.1}, "left_after_its_purge": {"O*": 14, "C2*": 6.9, "C*": 0.12}}, {"dose": "O2", "gases_given_off_less_taken_up": {"O2(g)": -17, "CO2(g)": 14}, "left_after_its_purge": {"O*": 19}}]}, "simulated_window_up_to_400_°C": {"rev-vdW-DF2": "400 °C", "r²SCAN+rVV10": "none", "optB88-vdW": "375 to 400 °C", "RPBE": "none", "agreement": "The functionals disagree on whether there is one.", "rev-vdW-DF2, if every adsorbate crowds every other": "none", "what the precursor's own deposition leaves of each window if its carbon can also become graphite with no barrier": {"rev-vdW-DF2": "none", "optB88-vdW": "none"}, "caveat": "Within rev-vdW-DF2's window, a long dose of the precursor by itself favours solid WC. It might go on decomposing on that solid, which the model can't show, so a real window may end far lower.", "solids_within_a_cycle": "At 400 °C rev-vdW-DF2 favours solid WC after W(C6H6)2, by 0.41 eV an atom; and W17O47 after O2, by 1.66 eV an atom. The model keeps such atoms on top, for another dose to remove, so a real film may be less pure, or that solid.", "self-limited growth, without the window's other conditions": {"rev-vdW-DF2": "375 to 400 °C", "r²SCAN+rVV10": "none", "optB88-vdW": "350 to 400 °C", "RPBE": "none"}}}